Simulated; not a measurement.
{"formula": "BaCrO3", "space_group": "P6_3/mmc", "property": "band gap", "method": {"name": "HSE06, without phonons or spin–orbit coupling", "program": "dft", "known_error": "In our tests on 44 magnetic insulators of 3d metals, HSE06 missed the measured gap, mostly an edge of absorption, by 0.7 eV on average, and was usually too wide."}, "notes": ["HSE06 can hold up moments and open a false gap in a compound that is really a metal, as many with one d electron or a mixed valence are.", "The remaining notes are on the crystal's structure and ground state.", "r²SCAN+U can choose the wrong magnetic order, or give one to a crystal that really has none."], "caution": "The crystal's structure or ground state is in some doubt; see the notes after the results.", "values": {"band_gap_eV": 0.42, "gap_type": "direct", "valence_top_at": "Γ", "conduction_bottom_at": "Γ", "least_direct_gap_eV": 0.42, "sizes_of_the_largest_moments_within_atomic_spheres_μB": {"Cr": 1.73}}, "structure": {"cell": {"a": 5.658, "c": 9.267}, "sites": [["Ba", "2a", 0, 0, 0], ["Ba", "2c", "1/3", "2/3", 0.25], ["Cr", "4f", "1/3", "2/3", 0.6104], ["O", "6g", 0.5, 0, 0], ["O", "6h", 0.8126, 0.6252, 0.25]], "relaxed_in": "r²SCAN+U (U = 1 eV on Cr)", "starting_structure": "a calculated one from the Materials Project"}, "ground_state": {"method": "r²SCAN+U", "program": "dft", "energy_above_hull_meV_per_atom": 64, "band_gap_eV": 0.0, "magnetic_order": "ferromagnetic"}, "notes_on_the_results": {"notes": ["Both edges belong to the majority spin.", "The remaining notes are on the crystal's structure and ground state.", "The Cr ions lie on a symmetry axis and, by a rough count from the net moment, may have their d level partly filled. Uniform strains that split it led to no clearly lower state, but no run started from a Jahn–Teller distortion that alternates from ion to ion. So r²SCAN+U could have missed a gap that needs such a distortion, or an order of the orbitals or charges.", "The crystal comes out as a metal with its U, which suits insulators: a U favours moments, and an order of charges or orbitals that would open a gap can be missed."]}, "run_times": {"this_property": ["HSE06 single point with band energies, 2 runs (20 atoms, 75 k-points, spin-polarised): 85 s (bands at 3 k-points) and 2.0 min (bands at 9 k-points) on 16 vCPUs (AMD EPYC).", "HSE06 single point with band energies (20 atoms, 75 k-points, bands at 9 k-points, spin-polarised): 82 s on 32 vCPUs (AMD EPYC).", "PBEsol+U single point, 4 runs (20 atoms, 18 k-points, spin-polarised): 11 to 24 s each on 4 vCPUs (AMD EPYC), summing to 70 s.", "PBEsol+U search for the lowest filling of the orbitals (20 atoms, 18 k-points, spin-polarised, light settings): 78 s on 4 vCPUs (AMD EPYC).", "Together these used 1.8 vCPU-hours."]}}